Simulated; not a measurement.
{"formula": "C10H18O4", "space_group": "P-1", "property": "relaxed structure and formation energy", "method": {"name": "r²SCAN+rVV10", "program": "dft", "known_error": "On molecular and organic crystals with hydrogen in our tests, none with a Hubbard U, it put 14 formation energies 0.1 eV per atom below their measured enthalpies, and made volumes 5% too small, on average. Its competing phases and elements may have used any of our builds. Put on one zero, their energies agreed within 0.13 meV per atom in nine of ten, but about one magnetic run in fifty ended in another state."}, "notes": ["The hull is built from a list of measured and predicted phases of these elements, in the same method. Most of those were relaxed by a learned potential and then loosely by DFT, which in a few left the potential's cell as it was.", "The formation energy leaves out zero-point energy, which matters with so much hydrogen.", "The cohesive energy is relative to free atoms, and not to free molecules.", "An organic compound can lie far above the hull and still keep, since its bonds change only over high barriers.", "The groups are judged by their atoms' distances, and leave out bonds to metals.", "A label such as C1 counts that element's sites, in the structure's order.", "The formation energy is relative to graphite, H₂ molecules and O₂ molecules.", "Our list of phases has no other structure of this formula, so none was compared.", "In a crystal of molecules, the gap in r²SCAN+rVV10 was typically 35 to 45% narrower than by G₀W₀ in our tests."], "structure": {"cell": {"a": 4.265, "b": 4.506, "c": 13.948, "alpha": 80.44, "beta": 81.41, "gamma": 79.17}, "sites": [["C", "2i", 0.0365, 0.3544, 0.1731], ["C", "2i", 0.0591, 0.8783, 0.7402], ["C", "2i", 0.1038, 0.6014, 0.5158], ["C", "2i", 0.233, 0.2019, 0.0887], ["C", "2i", 0.2635, 0.744, 0.6549], ["H", "2i", 0.1027, 0.0443, 0.0655], ["H", "2i", 0.1535, 0.9726, 0.2862], ["H", "2i", 0.1815, 0.5004, 0.8518], ["H", "2i", 0.1733, 0.5066, 0.1965], ["H", "2i", 0.1989, 0.0279, 0.7638], ["H", "2i", 0.2895, 0.3685, 0.0251], ["H", "2i", 0.3463, 0.9193, 0.5986], ["H", "2i", 0.4604, 0.0693, 0.1103], ["H", "2i", 0.4724, 0.5804, 0.6772], ["O", "2i", 0.0755, 0.5722, 0.6123], ["O", "2i", 0.2649, 0.7603, 0.4582]], "relaxed_in": "r²SCAN+rVV10", "before_relaxation": {"source": "a measured one from the Crystallography Open Database", "space_group": "P-1", "cell": {"a": 4.36, "b": 4.611, "c": 13.954, "alpha": 81.49, "beta": 81.17, "gamma": 81.04}, "sites": [["C", "2i", 0.0364, 0.3461, 0.1769], ["C", "2i", 0.063, 0.8809, 0.7384], ["C", "2i", 0.103, 0.6026, 0.5158], ["C", "2i", 0.2258, 0.2039, 0.0915], ["C", "2i", 0.2592, 0.7526, 0.6526], ["H", "2i", 0.112, 0.084, 0.067], ["H", "2i", 0.126, 0.998, 0.282], ["H", "2i", 0.146, 0.531, 0.843], ["H", "2i", 0.174, 0.476, 0.202], ["H", "2i", 0.188, 0.006, 0.76], ["H", "2i", 0.296, 0.35, 0.032], ["H", "2i", 0.319, 0.896, 0.599], ["H", "2i", 0.408, 0.094, 0.111], ["H", "2i", 0.439, 0.617, 0.677], ["O", "2i", 0.07, 0.5822, 0.6108], ["O", "2i", 0.265, 0.7494, 0.4577]]}}, "values": {"formation_energy_eV_per_atom": -0.367, "energy_above_hull_meV_per_atom": 134, "cohesive_energy_eV_per_atom": 4.45, "band_gap_eV": 3.56, "gap_is_direct": false, "least_direct_gap_eV": 3.75, "density_g_per_cm3": 1.3, "volume_Å3_per_atom": 8.05, "magnetic_order": "none", "covalent_groups_of_non_metals_per_formula_unit": {"C10H18O4": 1}, "dimensions_of_bonding": 0, "is_polar": false, "nearest_neighbours_Å": {"C–H": 1.09, "C–O": 1.21}, "neighbours": {"C1 and C2": "2 H at 1.09 to 1.10 Å (106° apart) and 2 C at 1.51 to 1.52 Å (C–C–C 112 to 115°)", "C3": "2 O at 1.21 and 1.32 Å (127° apart) and 1 C at 1.54 Å", "C4": "3 H at 1.09 Å and 1 C at 1.52 Å", "C5": "2 H at 1.09 Å (109° apart), 1 O at 1.46 Å and 1 C at 1.51 Å (O–C–C 109°)", "H1, H2, H3, H4, H5, H6, H7, H8 and H9": "1 C at 1.09 to 1.10 Å", "O1": "2 C at 1.32 and 1.46 Å (117° apart)", "O2": "1 C at 1.21 Å"}, "lowest_mixture_of_other_formulas": [{"formula": "CH4", "space_group": "I-43m", "share_of_atoms": 0.391, "formation_energy_eV_per_atom": -0.258, "structure_is_from": "the Materials Project"}, {"formula": "H2O", "space_group": "R-3", "share_of_atoms": 0.375, "formation_energy_eV_per_atom": -1.067, "structure_is_from": "the Materials Project"}, {"formula": "C", "share_of_atoms": 0.234}], "energy_above_that_mixture_meV_per_atom": 134}, "measured": ["Measured at 90 K: a = 4.360 Å, b = 4.611 Å, c = 13.954 Å, α = 81.49°, β = 81.17° and γ = 81.04° (Joseph et al., Acta Crystallographica B, 2011; COD 2105032). The relaxed volume is 5.1% smaller. In the measured cell, the relaxed fractional coordinates put every atom but H within 0.07 Å of its measured place, and every H within 0.24 Å. A measured place of H is often rough, above all where it was found with X-rays, which hardly see H and put it too near the atom that it is bonded to.", "Measured: volume 9.25 Å³/atom (210 K, diffraction).", "Measured: volume 8.50 Å³/atom (90 K, diffraction)."], "notes_on_the_results": {"notes": ["DFT reaches this structure both by itself and after a learned potential has taken the relaxation's first steps. No distortion of lower symmetry was looked for, except any that an order of spins or orbitals brings, so the crystal may be unstable against one.", "Its volume ends 5% smaller than in the measured structure from which it began. The calculation leaves out thermal and zero-point expansion.", "The strongest bonds, judged by their lengths, form separate C₁₀H₁₈O₄ groups, and the shortest contact between those is H–H at 2.26 Å. Between atoms other than H it is C–O at 2.91 Å.", "No moments survive from a start with parallel spins.", "The band gap is indirect, from the zone-boundary point k = (0, 0.5, 0) to the zone-boundary point k = (0, 0, 0.5). The least direct gap lies at the zone-boundary point k = (0, 0.5, 0.5). Here k is in the reciprocal axes of the conventional cell."]}, "run_times": {"relaxation_and_ground_state": ["The learned potential PET-MAD, first guess at the structure, which DFT may not use (32 atoms): 18 s on 4 vCPUs (Intel Xeon).", "r²SCAN+rVV10 single point, 2 runs (32 atoms, 36 k-points, spin-polarised): 8 to 10 s each on 16 vCPUs (Intel Xeon).", "r²SCAN+rVV10 relaxation, 5 runs (32 atoms): from 7 s (40 k-points, 2 steps) to 20 s (160 k-points, 2 steps) on 16 vCPUs, summing to 78 s.", "r²SCAN+rVV10 single point with band energies, 2 runs (32 atoms, 40 k-points): 4 s (bands at 58 k-points) and 11 s (bands at 142 k-points) on 16 vCPUs.", "Together these used 31 vCPU-minutes."]}}